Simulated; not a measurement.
{"film": "amorphous In–Ga–Zn oxide (In:Ga:Zn = 10:1:1)", "defect": "one added H", "method": "Plane-wave PAW DFT in VASP 6.6.1, with the potentials In_d, Ga_d_GW, Zn, O and H, at 450 eV, in a periodic amorphous cell of about 72 metal atoms, made self-consistent at the one k-point (¼, ¼, ¼). Each run begins with a rough one in PBEsol, which in a charged cell gives a BRMIX warning, as it starts from neutral atoms. Every run is a single point at a structure that r²SCAN relaxed in our DFT code, in a cell that a learned potential had quenched. A defect's structure is a minimum from a search about one site. It needn't be the lowest there, nor its charge the stable one. The cell has one defect for about 100 O, and a uniform background cancels any charge. Its O are matched to the perfect film's by the least movement, which also names any vacant site, and a distance from the defect is from the nearest of that site and its H. r²SCAN and LAK are meta-GGAs, and HSE06 is a screened hybrid. A shift is a core electron's binding energy, as XPS sees it, less its element's mean in the perfect cell. An initial-state shift has no hole, and is that of the depth of r²SCAN's 1s level, for the metals too. A shift with the hole comes from the cost in total energy of taking an electron from one atom's O 1s, In 3d, Ga 2p or Zn 2p shell and out of the cell, while the valence electrons relax, without spin, and the atoms and the other core electrons are held. That cost less the 1s level's depth is set against its mean over eight O, or two atoms of that metal, drawn at random from the perfect cell, and the difference is added to the initial-state shift. A defect's cell is aligned with the perfect one on the levels of the half of the atoms that lie furthest from the defect. The atoms described are any hydroxyl's O, the nearest metal to any H on metal and, where electrons are trapped, the nearby metal or pair of metals whose spheres gain most s electrons in r²SCAN. Beside an H, those must also match the metals that hold the electrons in our DFT code. If that leaves no O or no metal, the most changed one is added, which is that within 4 Å whose 1s level the defect moves most, up or down. In, Ga and Zn count as bonded to O within 2.65, 2.35 and 2.5 Å, and to H within 2.45, 2.2 and 2.25, and H to O within 1.3.", "film's_making": "The film is modelled by 7 cubic, periodic and stoichiometric cells of 177 atoms, with no surface and no hydrogen of their own. A learned potential cooled each from a melt, at 30 K/ps from 1,900 to 700 K, at no pressure. Most compositions were cooled more slowly, but those like this one then tend to crystallise. 1 more of this film's cells was dropped for beginning to crystallise. r²SCAN relaxed the cells to zero pressure, though a cube keeps a shear stress of about 1 GPa, and aged them: it put a vacancy (neutral, and +2) or a proton at each O, or a hydride beside each metal atom, relaxed, undid that and relaxed again, and kept any form that was over 0.04 eV lower with no O–O or metal–metal bond. A wider search can still find lower ones. A sputtered or ALD film isn't made so, and its structure may differ.", "known_errors": "An initial-state shift can have the wrong sign beside a defect: in our first 450 or so defects, r²SCAN's hole added 0.4 to 1.0 eV at a hydroxyl, and took 0.3 to 1.0 eV from a metal with trapped electrons, 0.2 ± 0.1 from a hydride's metal and 0.1 ± 0.2 from an O beside a vacancy. Beside a charged defect that was alone, with no free carriers, the shifts would be roughly 0.2 eV higher for each positive charge and lower for each negative one, which can be 100% of them, and that isn't added. The few drawn atoms leave the zero of the shifts with a hole unsure by about 0.04 eV, or 8% of a shift of 0.5 eV. In five defects' cells, a cutoff of 600 eV or four k-points moved r²SCAN's shifts by at most 0.01 eV, or 2% of their mean size. Between gases, such shifts were within about 5% of those of PySCF with all electrons, though each metal had only two or three gases. No larger cell was tried, and no second code has repeated a film.", "lab_check": "Against hydroxyls' measured O 1s shifts in eight crystalline hydroxides and oxyhydroxides, r²SCAN's were 14% (0.16 eV) off on average, mostly too small, which passes our bar of 25%. LAK's and HSE06's were 12% off. In amorphous InGaZnO₄, ZnGa₂O₄ and ZnAl₂O₄, seven separations of O 1s from a metal's line, less the same in that metal's own oxide, were 92% (0.23 eV) off in r²SCAN, which misses that bar, though the sources themselves scatter by 0.1 to 0.3 eV. The shifts of metal–metal bonds in GaSe and InSe had the right sign and were 33% too small, but are too few for a test. No shift at a vacancy or a hydride was checked.", "series": "XPS shifts: added H atoms in amorphous In–Ga–Zn oxide (In:Ga:Zn = 10:1:1)", "cell": {"name": "cell 1, site 130", "atoms_with_no_defect": "In60 Ga6 Zn6 O105", "side_Å": 13.34, "film's_density_g/cm³": 6.57}, "charge": "+1", "hydrogen_is": "a hydroxyl", "atoms_within_4_Å_of_the_defect_or_described_below,_by_their_numbers_in_this_cell,_xyz_in_Å": "H 177: 0.00 0.00 0.00; O 118: -0.53 -0.83 0.08; O 103: 1.09 1.58 -0.92; In 28: -0.12 -1.70 -1.89; In 14: -2.43 -0.04 0.83; O 84: -1.65 1.92 0.76; Zn 69: 0.28 -2.55 1.00; O 130: -0.42 -0.03 2.86; O 98: -0.83 0.28 -2.77; In 50: 1.65 -0.10 2.59; O 166: 1.23 2.01 1.99; O 87: 1.99 -1.44 -1.90; O 82: 2.09 -1.89 1.40; Ga 60: 1.67 2.77 0.34; In 45: 2.70 0.63 -1.94; In 1: 0.04 2.31 -2.67; O 89: 0.27 -3.49 -0.62; O 150: -3.41 -0.29 -1.06; In 48: -0.73 2.15 2.83; Ga 62: -2.26 3.14 -0.44", "atoms": [{"line": "O 1s of atom 118", "is": "a hydroxyl's O", "neighbours_(and_how_many_O_each_metal_has)": "Zn at 2.12 Å (4 O), In at 2.19 Å (5 O), In at 2.20 Å (6 O); H at 0.982 Å", "from_the_defect_Å": 0.98, "in_the_perfect_film": "Zn at 1.93 Å (4 O), In at 2.05 Å (5 O), In at 2.08 Å (6 O)", "moved_from_there_Å": 0.23, "initial-state_shift_in_r²SCAN_eV": 1.49, "of_which_the_change_from_the_perfect_film_eV": 1.82, "shift_with_the_hole_eV": {"r²SCAN": 2.22, "LAK": 2.36, "HSE06": 2.24}}, {"line": "Zn 2p of atom 69", "is": "the most changed metal within 4 Å", "neighbours": "O at 1.87, 1.91, 1.96 and 2.12 Å; nearest metal In at 3.01 Å", "from_the_defect_Å": 2.76, "in_the_perfect_film": "O at 1.90, 1.93, 1.93 and 2.01 Å; nearest metal In at 2.96 Å", "moved_from_there_Å": 0.1, "initial-state_shift_in_r²SCAN_eV": 0.28, "of_which_the_change_from_the_perfect_film_eV": 0.45, "shift_with_the_hole_eV": {"r²SCAN": 0.35, "LAK": 0.37, "HSE06": 0.38}}], "other_atoms_within_4_Å": {"columns": "the atom (and its neighbours), its distance from the defect in Å, its initial-state shift in r²SCAN, and the change in that from the perfect film, in eV", "rows": ["O 103 (In2Ga) 2.13 0.22 0.28", "In 28 (6 O) 2.55 0.03 0.24", "In 14 (5 O) 2.57 0.51 0.34", "O 84 (In2Ga) 2.65 0.30 0.06", "O 130 (In3) 2.89 0.15 0.12", "O 98 (In3Zn) 2.90 -0.19 0.11", "In 50 (6 O, was 5 O) 3.08 0.34 -0.04", "O 166 (In3Ga) 3.09 0.46 -0.01", "O 87 (In3) 3.10 -0.20 0.04", "O 82 (In3Zn) 3.14 0.48 0.11", "Ga 60 (4 O) 3.25 0.00 0.08", "In 45 (6 O) 3.39 -0.26 0.01", "In 1 (6 O) 3.53 -0.03 0.14", "O 89 (In2Zn2) 3.55 0.12 0.36", "O 150 (In3Zn) 3.59 0.34 0.03", "In 48 (6 O) 3.63 -0.11 0.07", "Ga 62 (4 O) 3.90 0.45 0.01"]}, "initial-state_shifts_in_r²SCAN_of_the_cell's_104_O_other_than_a_hydroxyl's": {"mean_change_from_the_perfect_film_of_the_9_within_4_Å_eV": 0.12, "greatest_eV": {"here": 0.88, "at_the_same_sites_in_the_perfect_film": 0.81}, "number_over_+0.8_eV": {"here": 1, "at_the_same_sites_in_the_perfect_film": 1}}, "rough_addition_to_the_shifts_beside_the_defect_if_it_were_alone,_with_no_background_or_free_carriers,_as_a_point_charge_in_the_film's_calculated_static_permittivity_eV": 0.17, "mean_seconds_for_one_hole_on_16_vCPUs,_with_the_last_two_starting_from_r²SCAN's_orbitals": {"the start in PBEsol": 290, "r²SCAN": 477, "LAK": 556, "HSE06": 2980}, "run_times": ["r²SCAN ground state, with core levels and field gradients, in VASP, 2 runs (177 to 178 atoms): 448 to 693 s each on 16 vCPUs (AMD EPYC).", "single points with a core hole in r²SCAN, then LAK, then HSE06, in VASP, 2 runs (178 atoms): 4,280 to 4,330 s each on 16 vCPUs (AMD EPYC).", "LAK ground state, with core levels and field gradients, in VASP (178 atoms): 932 s on 16 vCPUs (AMD EPYC).", "HSE06 ground state, with core levels and field gradients, in VASP (178 atoms): 2,991 s on 16 vCPUs (Intel Xeon)."]}